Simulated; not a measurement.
{"formula": "NiRuZnAl", "space_group": "Pmmm", "property": "Mössbauer parameters", "of": {"nucleus": "99Ru"}, "method": {"name": "r²SCAN", "program": "dft", "known_error": "In our tests its isomer shifts missed 11 measured ones by 0.06 mm/s on average, of a range of 1.9."}, "notes": ["The parameters are for atoms at rest. Velocities are for the γ ray of 89.4 keV. The coupling is eQVzz, for the excited level's tabulated quadrupole moment Q of +231 mb (Stone, IAEA, INDC(NDS)-0833, 2021).", "The isomer shift is against Ru metal, from the density at the nucleus by a straight line that is fitted to the measured shifts of 11 sites. Four of those are complex ions, which we calculated in salts of our own choice. We haven't compared this nucleus's calculated couplings with measured ones."], "structure": {"cell": {"a": 3.067, "b": 4.007, "c": 4.078}, "sites": [["Ni", "1a", 0, 0, 0], ["Ru", "1g", 0, 0.5, 0.5], ["Zn", "1f", 0.5, 0.5, 0], ["Al", "1d", 0.5, 0, 0.5]], "relaxed_in": "r²SCAN", "starting_structure": "a calculated one from the Alexandria database"}, "values": {"sites": {"Ru": {"isomer_shift_mm_per_s": -0.46, "quadrupole_coupling_mm_per_s": -0.21, "Vzz_1e21_V_per_m2": -2.66, "asymmetry": 0.59, "Vzz_axis": "along a"}}}, "ground_state": {"method": "r²SCAN", "program": "dft", "energy_above_hull_meV_per_atom": 48, "magnetic_order": "none"}, "notes_on_the_results": {"notes": ["By Löwdin's projections, Ru's d orbitals hold 7.81 electrons, and dxy + dx²−y² − (dxz + dyz)/2 − dz² is +0.06, with z along the axis of Vzz. These counts move charge from anions to cations, so they compare only between sites with like neighbours, and to about 0.03 electron. A positive imbalance makes Vzz more positive, but uneven p orbitals, which aren't counted, often outweigh it."]}, "run_times": {"this_property": ["r²SCAN single point with electric field gradients, 2 runs (4 atoms): 14 s (7,448 k-points) and 32 s (19,760 k-points) on 16 vCPUs (AMD EPYC).", "r²SCAN single point (4 atoms, 4,224 k-points): 43 s on 4 vCPUs (AMD EPYC).", "Together these used 15 vCPU-minutes."]}}